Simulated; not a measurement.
{"formula": "EuBi2O4I", "space_group": "P4/mmm", "property": "band gap", "method": {"name": "HSE06, without phonons or spin–orbit coupling", "program": "dft", "known_error": "We have no test on trivalent europium, whose empty 4f level may set the gap, and in our tests on three chalcogenides of divalent europium, whose gaps start from 4f levels, HSE06 was 1 to 1.5 eV narrower than the measured gap."}, "notes": ["Whether the gap is direct is judged in the zone of the magnetic cell, which is twice as large as the crystal's primitive cell and folds its bands.", "Spin–orbit coupling, which is left out, may narrow this gap.", "In our tests on 266 insulators with bismuth, it took 0.45 eV off the gap in the median, and up to 1.7.", "HSE06 with spin–orbit coupling isn't set up here for magnets.", "The remaining notes are on the crystal's structure and ground state.", "r²SCAN puts Eu's filled 4f levels too high, which narrows the gap of a compound of divalent Eu or closes it, and its volume can be 5% too small. It also binds trivalent Eu too weakly, by about 0.6 eV for each Eu atom beyond its usual error, in our test against measurement.", "The ground state's two gaps alone don't show whether spin–orbit coupling has inverted the bands.", "r²SCAN can choose the wrong magnetic order, or give one to a crystal that really has none."], "caution": "The crystal's structure or ground state is in some doubt; see the notes after the results.", "structure": {"cell": {"a": 3.944, "c": 9.708}, "sites": [["Eu", "1a", 0, 0, 0], ["Bi", "2h", 0.5, 0.5, 0.2568], ["O", "4i", 0, 0.5, 0.1462], ["I", "1b", 0, 0, 0.5]], "relaxed_in": "r²SCAN", "starting_structure": "a measured one from the Crystallography Open Database"}, "values": {"band_gap_eV": 2.13, "gap_type": "direct", "least_direct_gap_eV": 2.13, "band_gap_with_spin_orbit_eV": null}, "ground_state": {"method": "r²SCAN", "program": "dft", "energy_above_hull_meV_per_atom": 0, "band_gap_eV": 0.55, "band_gap_with_spin_orbit_eV": 0.38, "magnetic_order": "antiferromagnetic"}, "notes_on_the_results": {"notes": ["The remaining notes are on the crystal's structure and ground state.", "Its Eu has a moment of about 6 μB, which marks it as trivalent, or nearly so. The real trivalent ion has no moment in its ground state, since its orbital moment, which is left out here, cancels its spin. r²SCAN also puts its one empty majority-spin 4f level at or just above the Fermi level, which closes any real gap or makes it far too narrow."]}, "run_times": {"this_property": ["HSE06 single point with band energies (16 atoms, 32 k-points, bands at 4 k-points, spin-polarised): 52 s on 16 vCPUs (AMD EPYC)."]}}